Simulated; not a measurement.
{"formula": "InTaOBr2Cl2", "space_group": "C2", "property": "refractive index and optical absorption", "method": {"name": "r²SCAN+rVV10 by independent particles, moved to HSE06's gap, without excitons, local fields, phonons or spin–orbit coupling", "program": "dft", "known_error": "In our tests on 54 crystals with direct gaps over 1.2 eV, it missed the refractive index measured below the gap by 3% on average, while Abbe numbers were about a quarter too high, and absorption near the edge was often only half the measured."}, "notes": ["Local fields would lower the index and the absorption most for light polarised perpendicular to its layers. In our tests on four layered semiconductors, that index less the one within the layers was 0.2 to 0.6 too high, so a large birefringence may be half the real one, and a small one many times too small or of the wrong sign.", "The onsets share the error of HSE06's gap. In our tests on 25 oxides of early transition metals to which it gave 2 to 4 eV, HSE06 missed the measured gap, mostly an edge of absorption, by 0.4 eV on average, and was usually too wide.", "Coordinates of k are in the reciprocal axes of the conventional cell.", "The remaining notes are on the crystal's structure and ground state.", "The gap of a halide in r²SCAN+rVV10 is typically 25 to 35% too narrow, by our tests."], "caution": "Some of these results are doubtful; see the notes after them.", "values": {"refractive_index_at_long_wavelengths": 2.3, "electronic_permittivity": 5.3, "refractive_index_at_589_nm": 2.56, "refractive_index_at_589_nm_by_polarisation": {"nearly perpendicular to the bc plane": 2.32, "along b": 2.47, "at 6° from c": 2.85}, "birefringence_at_long_wavelengths": 0.247, "birefringence_at_589_nm": 0.534, "abbe_number": null, "onset_of_direct_absorption_at_1_per_μm_eV": 2.5, "onset_above_band_gap_eV": 0.5, "onset_of_direct_absorption_at_10_per_μm_eV": 2.62, "direct_absorption_at_589_nm_per_μm": 0, "efficiency_of_an_ideal_solar_cell_0.5_μm_thick_by_direct_absorption_percent": 9.4}, "structure": {"cell": {"a": 12.564, "b": 3.868, "c": 7.585, "beta": 107.63}, "sites": [["In", "2a", 0, 0, 0], ["Ta", "2b", 0, 0.4896, 0.5], ["O", "2b", 0, 0.0119, 0.5], ["Br", "4c", 0.1531, 0.5185, 0.8102], ["Cl", "4c", 0.1358, 0.5198, 0.339]], "relaxed_in": "r²SCAN+rVV10", "starting_structure": "a calculated one from the Open Quantum Materials Database"}, "ground_state": {"method": "r²SCAN+rVV10", "program": "dft", "energy_above_hull_meV_per_atom": 35, "magnetic_order": "none"}, "notes_on_the_results": {"notes": ["Every transition is moved up by 0.59 eV, which makes the least direct gap 2.50 eV, as in HSE06. The band gap in HSE06 is 2.01 eV, and without phonons nothing is absorbed between the two.", "The transition across r²SCAN+rVV10's least direct gap, at the zone-boundary point k = (0, 0, 0.5), is allowed: its Kane energy 2|p|²/m is 1.01 eV, as a mean over polarisations.", "Some polarisation reaches 1 per μm at 2.50 eV, and at 3.45 eV all of them do, a spread of 0.95 eV. The first polarisation lies along c and the last nearly perpendicular to the bc plane, 84° apart.", "Up to 9 eV, the mean ε₂, smoothed by 0.1 eV, has 5 peaks, of which the lowest in energy and the most prominent are 5.4 at 2.8 eV, 4.9 at 4.2 eV, 5.3 at 5.0 eV and 6.7 at 6.0 eV.", "The mean index rises by 0.6257 from 656 to 486 nm, for an Abbe number of 2.5, which doesn't count, since the crystal absorbs at or near those wavelengths.", "Sunlight (AM1.5G) offers 14.4 mA/cm² above the band gap of 2.01 eV, of which a film 500 nm thick on a mirror, with no reflection at its front, absorbs 6.1 by direct transitions. With only the radiative loss of a perfect absorber with that gap, a film's efficiency would be 9.4%. With so indirect a gap a real film also absorbs with a phonon's help, as silicon does, and could be far more efficient.", "Spin–orbit coupling, which is left out, narrows the least direct gap by 0.09 eV, and may move the onsets by as much."]}, "run_times": {"this_property": ["HSE06 single point with band energies (7 atoms, 108 k-points, bands at 4 k-points): 15 s on 16 vCPUs (AMD EPYC).", "r²SCAN+rVV10 single point with independent-particle optics (7 atoms, 108 k-points, 68 bands, k·p interpolation between the k-points): 2.1 min on 4 vCPUs (Intel Xeon).", "r²SCAN+rVV10 single point with independent-particle optics (7 atoms, 108 k-points, 1 k-point for the optics, 18 empty bands): 50 s on 4 vCPUs (Intel Xeon).", "Together these used 16 vCPU-minutes."]}}